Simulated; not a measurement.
{"formula": "CsLi6IrO6", "space_group": "R-3m", "property": "magnetic ground state among collinear orders", "method": {"name": "r²SCAN", "program": "dft", "known_error": "On insulators without a U in our tests, it told rightly whether a magnet has a net moment or is an antiferromagnet in 124 of 135, missed measured ordered moments by 0.4 μB on average, and gave an order to 9 of 22 that really have none. Its competing phases and elements may have used any of our builds. Put on one zero, their energies agreed within 0.13 meV per atom in nine of ten, but about one magnetic run in fifty ended in another state."}, "notes": ["The moments are spins alone, and a site's is that within a sphere whose radius is about 0.4 of its atom's shortest bond. That holds only a third to three quarters of a 4d or 5d ion's spin.", "The values with spin–orbit coupling rest on a further run, with no atom moved and the spins started along c. All the others leave it out.", "The magnetic orders were compared without spin–orbit coupling, which is strong on Ir, and can change which is lowest."], "caution": "Some of these results are doubtful; see the notes after them.", "structure": {"cell": {"a": 8.298, "c": 7.275}, "sites": [["Cs", "3a", 0, 0, 0], ["Li", "18g", 0.3377, 0, 0.5], ["Ir", "3b", 0, 0, 0.5], ["O", "18h", 0.1172, 0.8828, 0.6513]], "relaxed_in": "r²SCAN", "starting_structure": "a calculated one, made by putting other elements into a structure from the Materials Project or the Crystallography Open Database and relaxing it with the learned potential PET-OMat"}, "values": {"magnetic_order": "antiferromagnetic", "kind_of_order_is_decided_in_this_method": false, "net_moment_μB_per_formula_unit": 0.0, "site_moments_μB": {"Ir": [0.89, -0.89], "O": [0.18, -0.18, 0.06, -0.06]}, "with_spin_orbit": {"sizes_of_spin_moments_μB": {"Ir": 0.78, "O": 0.09}}, "without_it_on_the_same_k_points": {"sizes_of_spin_moments_μB": {"Ir": 0.89, "O": {"from": 0.06, "to": 0.18}}}, "list_of_orders_from_another_structure_or_filling": [{"order": "the ground state's order (spins opposed in 1/3 of the Ir–Ir pairs at 5.37 Å and all at 6.74 Å)", "energy_meV_per_magnetic_atom": -0.9}, {"order": "parallel spins", "energy_meV_per_magnetic_atom": 0}, {"order": "spins opposed in 2/3 of the Ir–Ir pairs at 5.37 Å and none at 6.74 Å", "energy_meV_per_magnetic_atom": 0.0}, {"order": "spins opposed in all of the Ir–Ir pairs at 5.37 Å and none at 6.74 Å", "energy_meV_per_magnetic_atom": 1.4}]}, "ground_state": {"method": "r²SCAN", "program": "dft", "energy_above_hull_meV_per_atom": 30}, "notes_on_the_results": {"notes": ["By their coarse meshes of k-points, the list's energies can be several meV off.", "The runs in the list of orders had another structure, spin state or filling of the orbitals than the ground state, so their energies don't measure the coupling of its spins.", "The magnetic order is undecided, since the lowest states are too close to rank with confidence. One of them has a net moment of 2.0 μB per formula unit, and the values are for another. Spins are opposed in 1/3 of the Ir–Ir pairs at 5.37 Å and in 2/3 at 6.82 Å. The spins form alternating (101) layers, 5.1 Å apart.", "This is the lowest state found from 14 collinear starts. The list's distances and energies, per Ir, are from rougher runs with fewer k-points, on one structure close to the final one. With the two compared states relaxed and with the full k-points, this state lies 0.9 meV per Ir below parallel spins. The list leaves out further states, from +1.6 up.", "Parallel spins gain 36 meV per Ir on leaving the crystal's symmetry, under which the electrons share a degenerate level's orbitals equally. That comes from filling some of those orbitals rather than others, together with the distortion, and mostly from the filling if the atoms hardly move. The comparison of the orders allows for it.", "A distortion to a lower symmetry strains the crystal by up to 1.2% and shifts atoms by up to 0.03 Å, which is averaged out in the structure that is given. Before that averaging, Ir has 6 O (2 at 1.96 and 4 at 2.04 Å).", "Without a U, the gap in r²SCAN of a compound with moments on an open d shell can be several times too narrow.", "By the formula's charges, its Ir has four 5d electrons, and in an octahedron spin–orbit coupling usually leaves such an ion with no moment (J = 0). So the real crystal may well have no moments on Ir, and no order of them. In our tests K₂OsBr₆ and Ba₂YIrO₆ kept their moments even with the coupling, though both are really non-magnetic (Warzanowski et al., doi:10.1103/PhysRevB.108.125120, 2023; and Hammerath et al., arXiv:1707.06027, 2017)."]}}